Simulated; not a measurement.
{"property": "energy of a planar fault in a random alloy", "host": "AlN", "host_structure": "wurtzite", "alloy": "Al(1−x)B(x)N at x = 0.083", "fault": "I2 stacking fault on (0 0 0 1)", "series": ["The I2 stacking fault on (0 0 0 1) in wurtzite Al(1−x)B(x)N", "The I2 stacking fault on (0 0 0 1) in wurtzite AlN with a guest on a twelfth of the sites of Al"], "definition": "The energy is the excess over the same cell before it slips, for each unit of area. It's the mean over six planes, each slipped in turn in its three directions, with no atoms changing places, and so with no segregation. The alloy is taken as random, in the host's structure, and needn't be stable so.", "method": "r²SCAN, with plane waves and PAW, in a leaning periodic cell of 144 atoms with no vacuum, and one fault in its 15 Å. The cell is a special quasirandom one of our own making, with as many guests in each plane, annealed so that their pairs, and the changes in those on slipping, are near a random alloy's. Its volume and c/a and atoms were relaxed. After each slip the atoms and the cell's height relaxed again. The plane waves faded out smoothly about a cutoff of 510 eV, with Gaussian smearing of 0.02 eV, and energies are taken to zero width. It was relaxed on 2×2×1 k-points, and its energy is on 3×3×2. The DFT code's search for lower electronic states ran on each final structure, and included magnetic ones. HSE06 and PBEsol repeated every slip as single points on r²SCAN's structures, at 480 and 480 eV. The structures were scaled by 1.002 for PBEsol, which brings the pure host to that functional's own volume. HSE06 took the coarser mesh, and its energies add r²SCAN's change from that to the finer one. There is no spin–orbit coupling, and no vibration or temperature. r²SCAN took 3 such cells, from different seeds, and the energy is their mean. The other methods took the first alone, and add r²SCAN's change from that to the mean. The details below are the first's.", "known_errors": "The changes from the pure host missed their check against six measured alloys, of Cu, Ag, Ni and Ge. All fell, as measured, but five fell too far, and the median error was 91% (19 mJ/m²). In Cu that can take the energy below zero, where the measured ones stay positive. The one semiconductor was GeSi, whose measured change is within its own error. Real alloys needn't be random. Denser k-meshes moved three metallic alloys' energies by about 2 mJ/m² or less, which is up to a third of a small one. Six pure metals in this short cell were within 3 mJ/m² of their own records, which is 16% for Ag. Dilute cells from different seeds can be alike, and then understate the error.", "fault_energy_mJ_per_m2": {"r2SCAN": 199, "HSE06": 220, "PBEsol": 187}, "agreement": "The methods agree on the sign. They span 33, or 16% of their mean size.", "by_cell_r2SCAN_mJ_per_m2": [193, 193, 211], "by_slip_mJ_per_m2": {"r2SCAN": [215, 197, 185, 186, 206, 189, 199, 205, 198, 194, 199, 195, 187, 183, 176, 181, 187, 183], "HSE06": [236, 220, 204, 205, 225, 208, 220, 243, 219, 215, 221, 213, 208, 202, 195, 199, 207, 203], "PBEsol": [201, 187, 170, 171, 191, 174, 186, 229, 185, 181, 187, 178, 174, 169, 162, 164, 174, 169]}, "standard_deviation_of_single_slips_r2SCAN_mJ_per_m2": 10.0, "at_the_fault_r2SCAN": {"on_the_coarser_mesh_mJ_per_m2": 198, "expansion_along_the_normal_ang": 0.066, "bonds_across_a_plane": {"Al–N": {"count": 33.0, "mean_ang": 1.89}, "B–N": {"count": 3.0, "mean_ang": 1.65}}}, "before_the_slip_r2SCAN": {"a_ang": 3.063, "c_ang": 4.917, "a_over_the_host's": 0.9859, "bonds_in_the_cell": {"Al–N": {"count": 264.0, "mean_ang": 1.886}, "B–N": {"count": 24.0, "mean_ang": 1.667}}, "mean_bader_charges_e": {"Al": 2.5, "B": 2.18, "N": -2.47}, "cell_ang": [[9.19, -5.306, 0.0], [0.0, 10.611, 0.0], [0.0, 0.0, 14.75]], "atoms_ang": ["Al 1.513 0.876 0.304", "Al 3.123 3.517 0.286", "Al 4.616 0.893 0.346", "B 6.124 3.512 0.317", "Al 7.639 0.933 0.280", "Al -0.050 8.819 0.307", "Al 1.550 6.196 0.289", "Al 3.101 -1.751 0.312", "Al 4.646 6.158 0.249", "Al 6.089 -1.764 0.280", "Al 7.577 -4.446 0.231", "Al -0.017 3.549 0.304", "N 1.514 0.886 2.188", "N 3.069 3.500 2.169", "N 4.613 0.695 2.263", "N 6.122 3.488 1.984", "N 7.668 0.894 2.129", "N 0.025 8.836 2.187", "N 1.549 6.223 2.174", "N 3.237 -1.662 2.232", "N 4.608 6.195 2.138", "N 5.965 -1.662 2.225", "N 7.603 -4.384 2.128", "N -0.048 3.570 2.197", "Al 3.080 1.714 2.769", "Al 4.623 4.399 2.679", "Al 6.156 1.723 2.757", "Al 7.636 4.419 2.688", "Al -0.023 7.055 2.775", "Al 1.571 -0.882 2.770", "Al 3.097 7.113 2.747", "B 4.597 -0.882 2.779", "Al 6.086 -3.478 2.760", "Al 7.599 -0.816 2.795", "Al -0.030 1.782 2.743", "Al 1.539 4.431 2.758", "N 3.092 1.755 4.650", "N 4.639 4.387 4.574", "N 6.325 1.688 4.695", "N 7.657 4.420 4.596", "N -0.168 6.968 4.665", "N 1.497 -0.919 4.658", "N 3.019 7.059 4.627", "N 4.594 -0.890 4.427", "N 6.130 -3.496 4.628", "N 7.663 -0.658 4.718", "N -0.017 1.802 4.629", "N 1.545 4.437 4.649", "Al 1.520 0.879 5.218", "Al 3.086 3.543 5.210", "Al 4.666 0.854 5.155", "Al 6.162 3.508 5.222", "B 7.729 0.922 5.243", "Al -0.048 8.762 5.233", "Al 1.455 6.205 5.258", "Al 3.083 -1.769 5.171", "Al 4.586 6.180 5.172", "Al 6.130 -1.698 5.177", "Al 7.649 -4.420 5.205", "Al -0.015 3.592 5.218", "N 1.519 0.853 7.106", "N 3.061 3.575 7.104", "N 4.633 0.873 7.050", "N 6.108 3.559 7.099", "N 7.834 0.981 6.972", "N -0.004 8.638 7.143", "N 1.377 6.303 7.170", "N 3.096 -1.773 7.071", "N 4.556 6.193 7.032", "N 6.135 -1.755 7.067", "N 7.648 -4.453 7.090", "N 0.001 3.527 7.093", "Al 3.079 1.772 7.656", "Al 4.591 4.476 7.714", "Al 6.199 1.772 7.600", "Al 7.674 4.375 7.683", "B 0.011 7.075 7.644", "Al 1.529 -0.951 7.657", "Al 3.062 7.073 7.700", "Al 4.612 -0.880 7.686", "Al 6.084 -3.556 7.661", "Al 7.681 -0.830 7.618", "Al -0.020 1.756 7.686", "Al 1.497 4.459 7.679", "N 3.077 1.805 9.551", "N 4.603 4.644 9.629", "N 6.131 1.797 9.492", "N 7.664 4.432 9.551", "N 0.007 7.052 9.330", "N 1.559 -0.922 9.541", "N 3.253 6.978 9.620", "N 4.610 -0.882 9.563", "N 5.946 -3.644 9.564", "N 7.618 -0.909 9.524", "N -0.060 1.746 9.576", "N 1.524 4.411 9.551", "Al 1.525 0.878 10.122", "Al 3.090 3.604 10.150", "Al 4.616 0.898 10.124", "Al 6.114 3.579 10.106", "Al 7.660 0.885 10.077", "Al -0.005 8.815 10.077", "Al 1.570 6.191 10.071", "Al 3.105 -1.807 10.139", "B 4.654 6.216 10.152", "Al 6.093 -1.853 10.146", "Al 7.556 -4.428 10.176", "Al -0.018 3.534 10.126", "N 1.499 0.890 12.011", "N 3.101 3.567 12.037", "N 4.620 0.864 12.008", "N 6.126 3.521 11.959", "N 7.644 0.863 11.983", "N -0.040 8.854 11.987", "N 1.550 6.209 11.964", "N 3.059 -1.762 12.005", "N 4.768 6.278 11.906", "N 6.128 -1.980 12.045", "N 7.471 -4.342 12.088", "N 0.001 3.542 12.007", "Al 3.070 1.762 12.594", "Al 4.673 4.463 12.577", "Al 6.123 1.799 12.615", "Al 7.585 4.423 12.618", "Al 0.000 7.069 12.575", "Al 1.517 -0.894 12.588", "Al 3.138 7.072 12.531", "Al 4.617 -0.930 12.575", "B 6.117 -3.534 12.561", "Al 7.630 -0.933 12.581", "Al -0.063 1.775 12.590", "Al 1.539 4.433 12.583", "N 3.066 1.743 14.482", "N 4.776 4.325 14.510", "N 6.111 1.958 14.530", "N 7.481 4.308 14.534", "N 0.008 7.064 14.443", "N 1.505 -0.907 14.481", "N 3.100 7.059 14.439", "N 4.603 -0.848 14.434", "N 6.097 -3.524 14.245", "N 7.628 -0.861 14.463", "N -0.036 1.751 14.472", "N 1.559 4.413 14.472"]}, "run_times": ["r²SCAN relaxation of the perfect crystal, in the DFT code (4 atoms): 10 s on 8 vCPUs (AMD EPYC).", "r²SCAN relaxation and single point of the perfect alloy, in the DFT code, 3 runs (144 atoms): 257 to 469 s each on 16 vCPUs (Intel Xeon).", "r²SCAN relaxation and single point of the alloy, slipped on one plane, in the DFT code, 54 runs (144 atoms): 206 to 1,462 s each on 16 vCPUs (AMD EPYC, Intel Xeon).", "HSE06 single points on r²SCAN's structures, in the DFT code (144 atoms): 3,899 s on 32 vCPUs (AMD EPYC 9755).", "PBEsol search for the perfect crystal's volume, in the DFT code (4 atoms): 4 s on 8 vCPUs (AMD EPYC).", "PBEsol single points on r²SCAN's structures, in the DFT code, 19 runs (144 atoms): 107 to 232 s each on 16 vCPUs (AMD EPYC, AMD EPYC 9755, Intel Xeon, Intel Xeon 6975P-C)."]}